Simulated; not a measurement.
{"formula": "Hf3N4", "space_group": "I-43d", "property": "point defect", "of": {"defect": "P on N's site"}, "method": {"name": "r²SCAN supercell at one k-point, searched from several starting structures in PBEsol, corrected for its size, and set against HSE06's band edges", "program": "VASP 6.6.1, with our DFT code for the band edges and the permittivity, and pydefect 0.10.1 for the correction", "known_error": "This sort of defect wasn't checked systematically, but donors' levels deeper than 0.1 eV were 0.4 eV from measured ones on average, and anion vacancies' 0.6 eV; formation energies were 0.5 eV off for Schottky and Frenkel pairs, nearly all in halides, and a like calculation of neutral oxygen vacancies was 0.8 eV off."}, "notes": ["An electron that might trap itself beside it wasn't sought. Only the nearest neighbours are listed, so longer bonds may be left out.", "The remaining notes are on the crystal's structure and ground state.", "The measured crystal that matches it was made under high pressure, and may be only metastable at normal pressure.", "A real form can lie above another if it is made at high pressure or temperature. DFT can also misrank two forms, as r²SCAN puts rutile above anatase, and hcp Co above bcc.", "The gap in r²SCAN is typically 20 to 30% too narrow, by our tests.", "With spin–orbit coupling a gap in r²SCAN is usually too narrow, so it needn't be nearer the real one than the gap without."], "caution": "Some of these results are doubtful; see the notes after them.", "values": {"host_band_gap_eV": 1.95, "stable_charges": [2, 0], "transition_levels": [{"charges": "+2/0", "above_valence_band_eV": 0.5, "below_conduction_band_eV": 1.45}], "formation_energy_with_fermi_level_at_valence_band_top_eV": {"+2": 5.09, "+1": 6.21, "0": 6.09}, "formation_energy_with_fermi_level_in_mid_gap_eV": 6.09, "growth_for_these_energies": {"chemical_potentials_from_elements_at_0_K_eV": {"P": -1.99, "N": 0.0}, "in_equilibrium_with": ["solid Hf₄N₅ from Alexandria", "solid HfPN₃ (structure by analogy)"]}}, "structure": {"cell": {"a": 6.708}, "sites": [["Hf", "12a", 0.375, 0, 0.25], ["N", "16c", 0.0649, 0.0649, 0.0649]], "relaxed_in": "r²SCAN", "starting_structure": "a measured one from the Crystallography Open Database"}, "ground_state": {"method": "r²SCAN", "program": "our DFT code", "energy_above_hull_meV_per_atom": 87, "magnetic_order": "none"}, "notes_on_the_results": {"notes": ["Charges from +2 to −2 were calculated, in a supercell of 56 atoms whose images lie 9.5 Å apart. There, at one mean-value k-point, away from Γ, VASP relaxed 14 defect structures with PBEsol, and then, with r²SCAN, the best at each charge that the defect held. A relaxation stops, often at its first step in the second functional, once it is predicted to gain under 4 meV more in the first or 8 meV in the second, and that gain is counted. One that runs out of steps may have up to 50 meV left. The size correction (after Kumagai and Oba) uses a static permittivity of 41.", "Aligned by the mean electrostatic potential, HSE06's valence-band top lies 0.41 eV below r²SCAN's, and its conduction-band bottom 0.18 eV above r²SCAN's, whose gap is 1.36 eV with the supercell's settings. These values leave out spin–orbit coupling, which narrows the ground state's gap by 0.11 eV. Unless it is said below, a deep level stays put while those edges move, so its depth changes by that edge's shift.", "The level (+2/0) takes more than one electron at once (negative U), and there the charge +1 lies 0.62 eV higher.", "At a charge of 0, it has 6 Hf at 2.42 to 2.50 Å and 4 N at 2.64 to 2.86 Å, where N had 6 Hf at 2.19 to 2.46 Å and 4 N at 2.63 to 2.90 Å. At a charge of +2, it has 3 N at 1.81 to 2.82 Å and 4 Hf at 2.39 to 2.62 Å, where N had 6 Hf at 2.19 to 2.46 Å and 3 N at 2.63 Å (of which 2 Hf are now 2.49 to 2.60 Å away), and lies 0.3 Å off the site.", "By these energies the crystal can't form from N₂ at 1000 K and 1 bar (−1.03 eV for N), so the growth that needs the least of that gas is taken, whether or not it is the best.", "The remaining notes are on the crystal's structure and ground state.", "The crystal lies 87 meV per atom above another structure of this formula, one from OQMD in space group C2/m."]}, "run_times": {"this_property": ["Our DFT code, HSE06 single point with band energies (14 atoms, 5×5×5 k-mesh, bands at 1 k-point): 54 s on 16 vCPUs (AMD EPYC).", "Our DFT code, r²SCAN single point with band energies (14 atoms, 5×5×5 k-mesh, bands at 4 k-points): 10 s on 4 vCPUs (AMD EPYC).", "Our DFT code, r²SCAN DFPT Γ-point phonons, permittivity and Born charges with their ground state (14 atoms, 6×6×6 k-mesh, further k-points of its own for the field's response): 65 s on 16 vCPUs (AMD EPYC).", "pydefect, finite-size charge corrections, 15 runs: 2 to 3 s each on 4 vCPUs (AMD EPYC), summing to 33 s.", "Its runs, timed or not, include those on the perfect crystal, and any on an element, but not those behind its hull of competing phases."]}}